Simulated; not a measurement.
{"formula": "PtAg", "space_group": "R-3m", "property": "electric field gradients and quadrupole couplings", "method": {"name": "r²SCAN", "program": "dft", "known_error": "These runs use's own PAW data, which differ from the ground state's."}, "notes": ["The gradients are for atoms at rest. Vzz is the tensor's principal value of largest size.", "Spin–orbit coupling is left out, which can move the gradients at and beside Pt. In our tests it moved some heavy elements' by next to nothing, and Bi's in Bi₂Se₃ by over half.", "We haven't compared a gradient at Pt with measurement, so the known error doesn't cover it."], "caution": "Some of these results are doubtful; see the notes after them.", "values": {"sites": {"Pt": {"Vzz_1e21_V_per_m2": -2.58, "asymmetry": 0.0, "Vzz_axis": "along c"}, "Ag": {"Vzz_1e21_V_per_m2": -5.34, "asymmetry": 0.0}}}, "structure": {"cell": {"a": 2.791, "c": 14.241}, "sites": [["Pt", "3a", 0, 0, 0], ["Ag", "3b", 0, 0, 0.5]], "relaxed_in": "r²SCAN", "starting_structure": "a calculated one from the Materials Project"}, "ground_state": {"method": "r²SCAN", "program": "dft", "energy_above_hull_meV_per_atom": 0, "magnetic_order": "none"}, "notes_on_the_results": {"notes": ["By Löwdin's projections in the DFT code, Pt's d orbitals hold 9.10 electrons, and dxy + dx²−y² − (dxz + dyz)/2 − dz² is −0.28, with z along the axis of Vzz. These counts move charge from anions to cations, so they compare only between sites with like neighbours, and to about 0.03 electron. A positive imbalance makes Vzz more positive, but uneven p orbitals, which aren't counted, often outweigh it.", "The gradient at Pt is what is left of large parts that cancel.", "At Ag, a coarser mesh of k-points may change the gradient by up to a quarter, or by 0.04 × 10²¹ V/m² where it is small."]}, "run_times": {"this_property": ["r²SCAN single point with electric field gradients (2 atoms, 32,000 k-points): 45 s on 4 vCPUs (Intel Xeon).", "r²SCAN single point with electric field gradients on a coarser k-mesh as a check (2 atoms, 13,500 k-points): 24 s on 4 vCPUs (Intel Xeon).", "r²SCAN single point (2 atoms, 6,912 k-points): 11 s on 4 vCPUs (AMD EPYC).", "Together these used 5.3 vCPU-minutes."]}}